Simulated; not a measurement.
{"formula": "Pd14AgSb", "space_group": "P4/mmm", "property": "Mössbauer parameters", "of": {"nucleus": "121Sb"}, "method": {"name": "r²SCAN", "program": "dft", "known_error": "In our tests its isomer shifts missed 16 measured ones by 0.5 mm/s on average, and its quadrupole couplings missed 83 measured ones of various elements, three of them Sb's, by 10% in the median."}, "notes": ["The parameters are for atoms at rest. Velocities are for the γ ray of 37.13 keV. The coupling is eQVzz, for the ground level's tabulated quadrupole moment Q of −543 mb (Stone, IAEA, INDC(NDS)-0833, 2021).", "The isomer shift is against InSb, from the density at the nucleus by a straight line that is fitted to the measured shifts of 16 sites. In our tests that line put InSb itself at +0.47 mm/s, and not at zero. How well it ranks similar crystals hasn't been tested.", "Spin–orbit coupling is left out, which can move the gradients at and beside Sb. In our tests it moved some heavy elements' by next to nothing, and Bi's in Bi₂Se₃ by over half."], "structure": {"cell": {"a": 5.595, "c": 7.831}, "sites": [["Pd", "1a", 0, 0, 0], ["Pd", "1c", 0.5, 0.5, 0], ["Pd", "2e", 0, 0.5, 0.5], ["Pd", "2f", 0, 0.5, 0], ["Pd", "8r", 0.251, 0.251, 0.2486], ["Ag", "1b", 0, 0, 0.5], ["Sb", "1d", 0.5, 0.5, 0.5]], "relaxed_in": "r²SCAN", "starting_structure": "a calculated one from the Alexandria database"}, "values": {"sites": {"Sb": {"isomer_shift_mm_per_s": 1.74, "quadrupole_coupling_mm_per_s": 1.02, "Vzz_1e21_V_per_m2": -2.33, "asymmetry": 0, "Vzz_axis": "along c"}}}, "ground_state": {"method": "r²SCAN", "program": "dft", "energy_above_hull_meV_per_atom": 4, "magnetic_order": "none"}, "notes_on_the_results": {"notes": ["By Löwdin's projections, Sb's valence shell holds 1.53 s and 3.11 p electrons, of which the p orbital along the axis of Vzz holds 1.05 electrons, and the two across it 1.03 each on average. These counts move charge from anions to cations, so they compare only between sites with like neighbours, and to about 0.03 electron. In our tests an imbalance of under 0.2 electron followed the gradient poorly. In a few test crystals an s electron was worth about −19 mm/s of shift, and a p electron +1."]}, "run_times": {"this_property": ["r²SCAN single point with electric field gradients (16 atoms, 768 k-points): 36 s on 16 vCPUs (Intel Xeon).", "r²SCAN single point with electric field gradients (16 atoms, 392 k-points): 38 s on 4 vCPUs (AMD EPYC).", "r²SCAN single point (16 atoms, 864 k-points): 79 s on 16 vCPUs (Intel Xeon).", "Together these used 33 vCPU-minutes."]}}